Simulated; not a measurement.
{"formula": "HfPdAl", "space_group": "Pnma", "property": "electric field gradients and quadrupole couplings", "method": {"name": "r²SCAN", "program": "our DFT code", "known_error": "In our tests on 74 crystals, 83 quadrupole couplings of various elements lay typically 10% from the measured ones, and within 25% four times in five, though small ones can be far off."}, "notes": ["The gradients are for atoms at rest. Vzz is the tensor's principal value of largest size. A coupling is the size of eQVzz/h, for the isotope's tabulated quadrupole moment Q (Stone, IAEA, INDC(NDS)-0833, 2021).", "Spin–orbit coupling is left out, which can move the gradients at and beside Hf. In our tests it moved some heavy elements' by next to nothing, and Bi's in Bi₂Se₃ by over half.", "The gradient at Pd is what is left of large parts that cancel. In our repeats of gradients over 0.3 × 10²¹ V/m² that passed our other checks, our DFT code's and VASP's sizes differed by over a quarter at 3 of 36 sites of Pd and 12 of 55 of Pt."], "caution": "Some of these results are doubtful; see the notes after them.", "values": {"sites": {"Hf": {"Vzz_1e21_V_per_m2": 10.8, "asymmetry": 0.71, "isotope": "177Hf", "quadrupole_coupling_size_MHz": 879, "highest_NQR_line_MHz": 178}, "Pd": {"Vzz_1e21_V_per_m2": -4.98, "asymmetry": 0.92, "isotope": "105Pd", "quadrupole_coupling_size_MHz": 79.5, "highest_NQR_line_MHz": 21.3}, "Al": {"Vzz_1e21_V_per_m2": 1.3, "asymmetry": 0.62, "Vzz_axis": "at 87° to its shortest bond (to Pd)", "isotope": "27Al", "quadrupole_coupling_size_MHz": 4.62, "highest_NQR_line_MHz": 1.3}}}, "structure": {"cell": {"a": 6.659, "b": 4.2, "c": 7.439}, "sites": [["Hf", "4c", 0.0124, 0.25, 0.186], ["Pd", "4c", 0.2676, 0.25, 0.898], ["Al", "4c", 0.1562, 0.25, 0.5714]], "relaxed_in": "r²SCAN", "starting_structure": "a calculated one from the Open Quantum Materials Database"}, "ground_state": {"method": "r²SCAN", "program": "our DFT code", "energy_above_hull_meV_per_atom": 50, "magnetic_order": "none"}, "notes_on_the_results": {"notes": ["By Löwdin's projections, Al's p orbital along the axis of Vzz holds 0.82 electrons, and the two across it 0.88 each on average. These counts move charge from anions to cations, so they compare only between sites with like neighbours, and to about 0.03 electron. In our tests an imbalance of under 0.2 electron followed the gradient poorly.", "At Hf and Pd, a coarser mesh of k-points may change the gradient by up to a quarter, or by 0.04 × 10²¹ V/m² where it is small.", "Where the asymmetry is near 1, Vzz's sign and axis say little.", "The remaining notes are on the crystal's structure and ground state.", "The crystal lies 50 meV per atom above another structure of this formula, one built by analogy with a form of HfPtAl, in space group P-62c."]}, "run_times": {"this_property": ["Our DFT code, r²SCAN single point with electric field gradients, 2 runs (12 atoms): 13 s (432 k-points) and 23 s (924 k-points) on 16 vCPUs (Intel Xeon).", "Our DFT code, r²SCAN single point (12 atoms, 432 k-points): 12 s on 16 vCPUs (Intel Xeon).", "Together these used 13 vCPU-minutes."]}}